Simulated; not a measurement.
{"material": "amorphous Al₀.₇Ga₀.₃O₁.₅ on 4H-SiC", "family": "amorphous insulators on GaN and silicon carbide", "design": {"channel": "4H-SiC", "host": "Al", "guest": "Ga", "share": 0.3, "nitrogen": 0}, "what": "one periodic stack of amorphous Al₀.₇Ga₀.₃O₁.₅ and 4H-SiC(0001), with two interfaces", "formula": "Al32Ga14C120H24O81Si120", "method": "Quenched from the melt with the learned potential PET-MAD, and partly relaxed in r²SCAN with the channel's inner planes held. The barriers use this stack's line-up, HSE06 edges for the channel, and dielectric-dependent PBE0 edges for the vibrating glass. The channel is two mirrored halves, whose backs are capped with hydrogen and face each other across a gap.", "check_against_measurements": {"summary": "Barriers for holes were compared with 18 photoemission values from three groups, mostly of simple oxides on GaN. A change of insulator within one group's values was 0.63 eV off, against 1.03 eV for predicting no change, but among the metal oxides alone it was hardly better than predicting no change. Barriers for electrons failed the same check (1.6 eV off, no better than no change), and oxynitrides, the interface's own dipole and the other properties are unchecked.", "properties": {"barrier for holes": {"bar": "missed, with an error in a change of 0.63 eV, where 0.5 was allowed and predicting no change gives 1.03", "least_change_taken_as_resolved": "0.65 eV"}}, "failed": {"barrier for electrons": "an error in a change of 1.63 eV, against a bar of 0.50 and 1.60 for predicting no change"}}, "known_limit": "Against 12 measured cases on GaN and SiC, ten of this method's conduction edges were within about 0.8 eV, as often high as low. MgO's was about 3 eV too low, and that of an oxide of Al and Ti 1.5 eV too high. So a change in the barrier for electrons between insulators was no better than predicting none.", "caveats": ["By our own rule, a cell is partly crystallised if its cations' strongest Bragg peak is over half a perfect crystal's. Glassy ones have 0.15 to 0.4 of it, and some lie between.", "The hybrid's gaps of these glasses can miss those of real films by about 2 eV either way. Silica's is 9.9 eV against a measured 8.9 (Afanas'ev and Stesmans, 2000), and MgO's barriers on GaN are 2.3 eV for holes and 0.1 for electrons, against a measured 1.2 and 2.8 (Supardan and colleagues, 2019)."], "against_photoemission": "This very pair wasn't compared. In the check's Al₂O₃ on 4H-SiC, the insulator's conduction edge over the channel's valence edge is 0.82 eV below one group's measured value, and the barrier for holes is 0.71 eV above one group's measured value. This design may miss by another amount.", "quench_ps": 13.8, "partly_crystallised": false, "strongest_bragg_peak_of_the_cations": 0.217, "barriers_ev": {"electrons": 0.401, "holes": 2.671}, "r2scan_gap_at_one_k_point_ev": 2.834, "largest_force_left_ev_angstrom": 0.144, "structure_from_learned_potential": {"lattice_angstrom": [[9.228, 5.328, 0.0], [-9.228, 5.328, 0.0], [0.0, 0.0, 44.516]], "sites_fractional": [["Si", 0.0009, 0.4992, 0.6161], ["Si", 0.1709, 0.835, 0.6175], ["Si", 0.001, 0.006, 0.6168], ["Si", 0.1704, 0.3358, 0.6148], ["Si", 0.3365, 0.6699, 0.6161], ["Si", 0.3322, 0.1635, 0.6182], ["Si", 0.5019, 0.5029, 0.6158], ["Si", 0.67, 0.8378, 0.615], ["Si", 0.5039, 0.0054, 0.6148], ["Si", 0.6661, 0.3393, 0.6143], ["Si", 0.834, 0.6693, 0.6153], ["Si", 0.8332, 0.1712, 0.6153], ["C", 0.1678, 0.6679, 0.6024], ["C", 0.335, 0.0008, 0.6018], ["C", 0.1681, 0.1663, 0.6021], ["C", 0.3366, 0.5034, 0.6015], ["C", 0.5033, 0.8379, 0.6016], ["C", 0.4968, 0.334, 0.6023], ["C", 0.6679, 0.669, 0.6011], ["C", 0.8358, 0.0041, 0.6018], ["C", 0.6675, 0.1722, 0.6007], ["C", 0.8349, 0.5039, 0.6015], ["C", 0.0022, 0.8375, 0.6035], ["C", 0.0019, 0.3343, 0.6012], ["Si", 0.167, 0.667, 0.5597], ["Si", 0.3334, 0.0001, 0.5595], ["Si", 0.1668, 0.1659, 0.5595], ["Si", 0.334, 0.5007, 0.5592], ["Si", 0.5003, 0.8341, 0.5591], ["Si", 0.4986, 0.333, 0.5594], ["Si", 0.6666, 0.6668, 0.5589], ["Si", 0.8341, 0.0008, 0.5592], ["Si", 0.6666, 0.1676, 0.5587], ["Si", 0.8337, 0.5008, 0.5591], ["Si", 0.0006, 0.8344, 0.5598], ["Si", 0.0003, 0.3335, 0.5591], ["C", 0.1667, 0.5, 0.545], ["C", 0.3333, 0.8333, 0.545], ["C", 0.1667, 1.0, 0.545], ["C", 0.3333, 0.3333, 0.545], ["C", 0.5, 0.6667, 0.545], ["C", 0.5, 0.1667, 0.545], ["C", 0.6667, 0.5, 0.545], ["C", 0.8333, 0.8333, 0.545], ["C", 0.6667, 1.0, 0.545], ["C", 0.8333, 0.3333, 0.545], ["C", 0.0, 0.6667, 0.545], ["C", 0.0, 0.1667, 0.545], ["Si", 0.1667, 0.5, 0.5025], ["Si", 0.3333, 0.8333, 0.5025], ["Si", 0.1667, 1.0, 0.5025], ["Si", 0.3333, 0.3333, 0.5025], ["Si", 0.5, 0.6667, 0.5025], ["Si", 0.5, 0.1667, 0.5025], ["Si", 0.6667, 0.5, 0.5025], ["Si", 0.8333, 0.8333, 0.5025], ["Si", 0.6667, 1.0, 0.5025], ["Si", 0.8333, 0.3333, 0.5025], ["Si", 0.0, 0.6667, 0.5025], ["Si", 0.0, 0.1667, 0.5025], ["C", 0.1667, 0.6667, 0.4883], ["C", 0.3333, 0.0, 0.4883], ["C", 0.1667, 0.1667, 0.4883], ["C", 0.3333, 0.5, 0.4883], ["C", 0.5, 0.8333, 0.4883], ["C", 0.5, 0.3333, 0.4883], ["C", 0.6667, 0.6667, 0.4883], ["C", 0.8333, 0.0, 0.4883], ["C", 0.6667, 0.1667, 0.4883], ["C", 0.8333, 0.5, 0.4883], ["C", 0.0, 0.8333, 0.4883], ["C", 0.0, 0.3333, 0.4883], ["Si", 0.1667, 0.6667, 0.4459], ["Si", 0.3333, 0.0, 0.4459], ["Si", 0.1667, 0.1667, 0.4459], ["Si", 0.3333, 0.5, 0.4459], ["Si", 0.5, 0.8333, 0.4459], ["Si", 0.5, 0.3333, 0.4459], ["Si", 0.6667, 0.6667, 0.4459], ["Si", 0.8333, 0.0, 0.4459], ["Si", 0.6667, 0.1667, 0.4459], ["Si", 0.8333, 0.5, 0.4459], ["Si", 0.0, 0.8333, 0.4459], ["Si", 0.0, 0.3333, 0.4459], ["C", 1.0, 0.5, 0.4319], ["C", 0.1667, 0.8333, 0.4319], ["C", 0.0, 0.0, 0.4319], ["C", 0.1667, 0.3333, 0.4319], ["C", 0.3333, 0.6667, 0.4319], ["C", 0.3333, 0.1667, 0.4319], ["C", 0.5, 0.5, 0.4319], ["C", 0.6667, 0.8333, 0.4319], ["C", 0.5, 1.0, 0.4319], ["C", 0.6667, 0.3333, 0.4319], ["C", 0.8333, 0.6667, 0.4319], ["C", 0.8333, 0.1667, 0.4319], ["Si", 1.0, 0.5, 0.3894], ["Si", 0.1667, 0.8333, 0.3894], ["Si", 0.0, 0.0, 0.3894], ["Si", 0.1667, 0.3333, 0.3894], ["Si", 0.3333, 0.6667, 0.3894], ["Si", 0.3333, 0.1667, 0.3894], ["Si", 0.5, 0.5, 0.3894], ["Si", 0.6667, 0.8333, 0.3894], ["Si", 0.5, 1.0, 0.3894], ["Si", 0.6667, 0.3333, 0.3894], ["Si", 0.8333, 0.6667, 0.3894], ["Si", 0.8333, 0.1667, 0.3894], ["C", 0.1667, 0.6667, 0.3752], ["C", 0.3333, 0.0, 0.3752], ["C", 0.1667, 0.1667, 0.3752], ["C", 0.3333, 0.5, 0.3752], ["C", 0.5, 0.8333, 0.3752], ["C", 0.5, 0.3333, 0.3752], ["C", 0.6667, 0.6667, 0.3752], ["C", 0.8333, 0.0, 0.3752], ["C", 0.6667, 0.1667, 0.3752], ["C", 0.8333, 0.5, 0.3752], ["C", 0.0, 0.8333, 0.3752], ["C", 0.0, 0.3333, 0.3752], ["H", 0.1667, 0.6667, 0.3512], ["H", 0.3333, 0.0, 0.3512], ["H", 0.1667, 0.1667, 0.3512], ["H", 0.3333, 0.5, 0.3512], ["H", 0.5, 0.8333, 0.3512], ["H", 0.5, 0.3333, 0.3512], ["H", 0.6667, 0.6667, 0.3512], ["H", 0.8333, 0.0, 0.3512], ["H", 0.6667, 0.1667, 0.3512], ["H", 0.8333, 0.5, 0.3512], ["H", 0.0, 0.8333, 0.3512], ["H", 0.0, 0.3333, 0.3512], ["Si", 0.0024, 0.5044, 0.9982], ["Si", 0.1675, 0.8363, 0.0002], ["Si", 0.0031, 0.0087, 0.9994], ["Si", 0.1723, 0.3371, 0.9989], ["Si", 0.3427, 0.6718, 0.9989], ["Si", 0.3363, 0.1696, 0.9996], ["Si", 0.504, 0.5018, 0.0011], ["Si", 0.6744, 0.8366, 0.9985], ["Si", 0.4947, 0.9985, 0.0022], ["Si", 0.6641, 0.3311, 0.0004], ["Si", 0.8354, 0.6695, 0.9998], ["Si", 0.8262, 0.1651, 0.9999], ["C", 0.1714, 0.6687, 0.0133], ["C", 0.3307, 0.0026, 0.015], ["C", 0.1706, 0.171, 0.0139], ["C", 0.336, 0.5021, 0.0139], ["C", 0.5066, 0.836, 0.0138], ["C", 0.5011, 0.3346, 0.0144], ["C", 0.6694, 0.6697, 0.0137], ["C", 0.8347, 0.0033, 0.0137], ["C", 0.665, 0.1677, 0.0153], ["C", 0.8333, 0.5007, 0.0133], ["C", 0.9994, 0.8376, 0.0137], ["C", 0.0003, 0.3338, 0.0113], ["Si", 0.1677, 0.6669, 0.0559], ["Si", 0.3323, 0.0005, 0.0569], ["Si", 0.1675, 0.1673, 0.0564], ["Si", 0.3333, 0.5002, 0.0564], ["Si", 0.5013, 0.8334, 0.0564], ["Si", 0.5, 0.3332, 0.0568], ["Si", 0.6673, 0.6676, 0.0565], ["Si", 0.8332, 0.0003, 0.0564], ["Si", 0.6667, 0.1671, 0.0571], ["Si", 0.8334, 0.5003, 0.0561], ["Si", 0.9998, 0.8342, 0.0563], ["Si", 0.0002, 0.3335, 0.0556], ["C", 0.1667, 0.5, 0.0706], ["C", 0.3333, 0.8333, 0.0706], ["C", 0.1667, 1.0, 0.0706], ["C", 0.3333, 0.3333, 0.0706], ["C", 0.5, 0.6667, 0.0706], ["C", 0.5, 0.1667, 0.0706], ["C", 0.6667, 0.5, 0.0706], ["C", 0.8333, 0.8333, 0.0706], ["C", 0.6667, 1.0, 0.0706], ["C", 0.8333, 0.3333, 0.0706], ["C", 0.0, 0.6667, 0.0706], ["C", 0.0, 0.1667, 0.0706], ["Si", 0.1667, 0.5, 0.1131], ["Si", 0.3333, 0.8333, 0.1131], ["Si", 0.1667, 1.0, 0.1131], ["Si", 0.3333, 0.3333, 0.1131], ["Si", 0.5, 0.6667, 0.1131], ["Si", 0.5, 0.1667, 0.1131], ["Si", 0.6667, 0.5, 0.1131], ["Si", 0.8333, 0.8333, 0.1131], ["Si", 0.6667, 1.0, 0.1131], ["Si", 0.8333, 0.3333, 0.1131], ["Si", 0.0, 0.6667, 0.1131], ["Si", 0.0, 0.1667, 0.1131], ["C", 0.1667, 0.6667, 0.1273], ["C", 0.3333, 0.0, 0.1273], ["C", 0.1667, 0.1667, 0.1273], ["C", 0.3333, 0.5, 0.1273], ["C", 0.5, 0.8333, 0.1273], ["C", 0.5, 0.3333, 0.1273], ["C", 0.6667, 0.6667, 0.1273], ["C", 0.8333, 0.0, 0.1273], ["C", 0.6667, 0.1667, 0.1273], ["C", 0.8333, 0.5, 0.1273], ["C", 0.0, 0.8333, 0.1273], ["C", 0.0, 0.3333, 0.1273], ["Si", 0.1667, 0.6667, 0.1697], ["Si", 0.3333, 0.0, 0.1697], ["Si", 0.1667, 0.1667, 0.1697], ["Si", 0.3333, 0.5, 0.1697], ["Si", 0.5, 0.8333, 0.1697], ["Si", 0.5, 0.3333, 0.1697], ["Si", 0.6667, 0.6667, 0.1697], ["Si", 0.8333, 0.0, 0.1697], ["Si", 0.6667, 0.1667, 0.1697], ["Si", 0.8333, 0.5, 0.1697], ["Si", 0.0, 0.8333, 0.1697], ["Si", 0.0, 0.3333, 0.1697], ["C", 1.0, 0.5, 0.1837], ["C", 0.1667, 0.8333, 0.1837], ["C", 0.0, 0.0, 0.1837], ["C", 0.1667, 0.3333, 0.1837], ["C", 0.3333, 0.6667, 0.1837], ["C", 0.3333, 0.1667, 0.1837], ["C", 0.5, 0.5, 0.1837], ["C", 0.6667, 0.8333, 0.1837], ["C", 0.5, 1.0, 0.1837], ["C", 0.6667, 0.3333, 0.1837], ["C", 0.8333, 0.6667, 0.1837], ["C", 0.8333, 0.1667, 0.1837], ["Si", 1.0, 0.5, 0.2262], ["Si", 0.1667, 0.8333, 0.2262], ["Si", 0.0, 0.0, 0.2262], ["Si", 0.1667, 0.3333, 0.2262], ["Si", 0.3333, 0.6667, 0.2262], ["Si", 0.3333, 0.1667, 0.2262], ["Si", 0.5, 0.5, 0.2262], ["Si", 0.6667, 0.8333, 0.2262], ["Si", 0.5, 1.0, 0.2262], ["Si", 0.6667, 0.3333, 0.2262], ["Si", 0.8333, 0.6667, 0.2262], ["Si", 0.8333, 0.1667, 0.2262], ["C", 0.1667, 0.6667, 0.2404], ["C", 0.3333, 0.0, 0.2404], ["C", 0.1667, 0.1667, 0.2404], ["C", 0.3333, 0.5, 0.2404], ["C", 0.5, 0.8333, 0.2404], ["C", 0.5, 0.3333, 0.2404], ["C", 0.6667, 0.6667, 0.2404], ["C", 0.8333, 0.0, 0.2404], ["C", 0.6667, 0.1667, 0.2404], ["C", 0.8333, 0.5, 0.2404], ["C", 0.0, 0.8333, 0.2404], ["C", 0.0, 0.3333, 0.2404], ["H", 0.1667, 0.6667, 0.2644], ["H", 0.3333, 0.0, 0.2644], ["H", 0.1667, 0.1667, 0.2644], ["H", 0.3333, 0.5, 0.2644], ["H", 0.5, 0.8333, 0.2644], ["H", 0.5, 0.3333, 0.2644], ["H", 0.6667, 0.6667, 0.2644], ["H", 0.8333, 0.0, 0.2644], ["H", 0.6667, 0.1667, 0.2644], ["H", 0.8333, 0.5, 0.2644], ["H", 0.0, 0.8333, 0.2644], ["H", 0.0, 0.3333, 0.2644], ["O", 0.3626, 0.3527, 0.9187], ["Al", 0.0111, 0.6773, 0.9466], ["Ga", 0.4849, 0.9924, 0.7371], ["Ga", 0.6722, 0.5105, 0.6778], ["Al", 0.3577, 0.5091, 0.9411], ["O", 0.3756, 0.9866, 0.7699], ["O", 0.777, 0.2928, 0.6989], ["O", 0.797, 0.8258, 0.7532], ["O", 0.7975, 0.1365, 0.801], ["O", 0.9925, 0.4912, 0.6518], ["O", 0.5798, 0.5203, 0.862], ["O", 0.5416, 0.8602, 0.7536], ["O", 0.4161, 0.6467, 0.7102], ["Al", 0.1331, 0.1176, 0.8722], ["Al", 0.7954, 0.251, 0.7707], ["O", 0.9788, 0.8494, 0.7083], ["Al", 0.6974, 0.3554, 0.7266], ["O", 0.3952, 0.0257, 0.8595], ["Al", 0.4118, 0.422, 0.8814], ["Ga", 0.5041, 0.6745, 0.6726], ["O", 0.258, 0.1025, 0.8131], ["Al", 0.4435, 0.7624, 0.9175], ["O", 0.6516, 0.1637, 0.7454], ["O", 0.3758, 0.6698, 0.963], ["O", 0.3244, 0.1446, 0.6547], ["O", 0.759, 0.4011, 0.7651], ["O", 0.0074, 0.1457, 0.8513], ["Al", 0.1777, 0.1711, 0.943], ["O", 0.0756, 0.9335, 0.8616], ["O", 0.4613, 0.1184, 0.7036], ["Al", 0.2714, 0.6771, 0.7197], ["Al", 0.1788, 0.5275, 0.8813], ["Al", 0.4041, 0.1718, 0.8401], ["O", 0.6101, 0.97, 0.9214], ["O", 0.5185, 0.5161, 0.6535], ["Ga", 0.4629, 0.7491, 0.7897], ["O", 0.6768, 0.835, 0.652], ["O", 0.9856, 0.511, 0.8064], ["O", 0.9786, 0.3495, 0.7581], ["Al", 0.3157, 0.8343, 0.8479], ["Al", 0.1004, 0.193, 0.6767], ["O", 0.0106, 0.0436, 0.963], ["Al", 0.875, 0.5575, 0.7843], ["O", 0.8387, 0.6711, 0.962], ["O", 0.2401, 0.4198, 0.7541], ["O", 0.6374, 0.3003, 0.9634], ["Al", 0.5319, 0.0339, 0.8871], ["Ga", 0.8473, 0.8323, 0.676], ["Al", 0.615, 0.1266, 0.9455], ["O", 0.6745, 0.7092, 0.6981], ["O", 0.8136, 0.1723, 0.6514], ["O", 0.0344, 0.7232, 0.9097], ["O", 0.1995, 0.3431, 0.9613], ["Ga", 0.1877, 0.8111, 0.7732], ["O", 0.907, 0.1255, 0.9106], ["O", 0.4775, 0.9956, 0.9666], ["O", 0.1824, 0.8411, 0.6539], ["Ga", 0.6012, 0.7377, 0.7344], ["Ga", 0.3387, 0.9766, 0.6751], ["O", 0.2913, 0.4689, 0.8636], ["O", 0.8481, 0.5644, 0.8578], ["Al", 0.518, 0.3235, 0.9356], ["O", 0.8254, 0.6707, 0.6531], ["O", 0.4502, 0.8807, 0.8186], ["O", 0.1524, 0.8286, 0.9643], ["O", 0.2301, 0.6689, 0.7598], ["Ga", 0.9786, 0.1348, 0.8037], ["O", 0.0851, 0.593, 0.708], ["Al", 0.7443, 0.5863, 0.8845], ["Ga", 0.8913, 0.1935, 0.8747], ["Al", 0.6032, 0.4669, 0.825], ["Al", 0.2832, 0.4393, 0.8248], ["O", 0.2987, 0.5904, 0.806], ["O", 0.4263, 0.4237, 0.8087], ["O", 0.6617, 0.3421, 0.6518], ["O", 0.9474, 0.9394, 0.8075], ["O", 0.6425, 0.8196, 0.8133], ["O", 0.557, 0.3927, 0.71], ["Al", 0.9827, 0.9435, 0.7439], ["Ga", 0.972, 0.4119, 0.6881], ["O", 0.1893, 0.1777, 0.7086], ["Ga", 0.6478, 0.9941, 0.8252], ["O", 0.1611, 0.8148, 0.815], ["O", 0.8113, 0.5389, 0.708], ["O", 0.9881, 0.6896, 0.7583], ["O", 0.355, 0.6762, 0.6522], ["Al", 0.9786, 0.6793, 0.7178], ["O", 0.9905, 0.0151, 0.6559], ["O", 0.1379, 0.9611, 0.7612], ["O", 0.6573, 0.4906, 0.9179], ["O", 0.3363, 0.8591, 0.7099], ["O", 0.5153, 0.5042, 0.9638], ["O", 0.339, 0.1856, 0.9619], ["O", 0.5727, 0.292, 0.8263], ["O", 0.0271, 0.279, 0.7006], ["Al", 0.0793, 0.2754, 0.7384], ["O", 0.9928, 0.3978, 0.8706], ["O", 0.9972, 0.5198, 0.9621], ["O", 0.5168, 0.0274, 0.6526], ["O", 0.5314, 0.6153, 0.767], ["O", 0.6927, 0.0895, 0.8622], ["O", 0.1693, 0.6569, 0.8581], ["O", 0.265, 0.5759, 0.9152], ["Al", 0.9858, 0.5364, 0.8464], ["O", 0.1768, 0.3296, 0.6508], ["Al", 0.3998, 0.4315, 0.7684], ["Al", 0.0084, 0.862, 0.8987], ["Al", 0.6849, 0.6631, 0.9372], ["Ga", 0.7682, 0.7827, 0.7933], ["O", 0.3196, 0.2429, 0.8642], ["Al", 0.789, 0.0093, 0.9374], ["Ga", 0.3784, 0.2327, 0.7115], ["O", 0.5456, 0.1769, 0.9135], ["O", 0.7838, 0.1406, 0.9631], ["O", 0.0019, 0.1109, 0.7584], ["O", 0.1208, 0.0578, 0.91], ["O", 0.7085, 0.8393, 0.9607], ["O", 0.7551, 0.6054, 0.8034], ["Al", 0.1351, 0.4853, 0.7812], ["Al", 0.3041, 0.1017, 0.7748], ["O", 0.1173, 0.3286, 0.8068], ["Al", 0.673, 0.1917, 0.6683], ["Al", 0.0968, 0.9325, 0.8227], ["O", 0.3879, 0.2661, 0.7558], ["O", 0.5242, 0.6499, 0.9184], ["O", 0.8121, 0.7634, 0.9035], ["O", 0.4181, 0.8367, 0.8836]]}, "structure_after_r2scan": {"lattice_angstrom": [[9.228, 5.328, 0.0], [-9.228, 5.328, 0.0], [0.0, 0.0, 44.516]], "sites_fractional": [["Si", 0.9963, 0.4948, 0.6161], ["Si", 0.1661, 0.8305, 0.6174], ["Si", 0.9967, 0.0012, 0.6169], ["Si", 0.1665, 0.3317, 0.6151], ["Si", 0.3324, 0.6656, 0.6161], ["Si", 0.3285, 0.1594, 0.6184], ["Si", 0.4976, 0.4985, 0.6152], ["Si", 0.666, 0.8333, 0.6152], ["Si", 0.4985, 0.0005, 0.6152], ["Si", 0.6629, 0.3358, 0.6135], ["Si", 0.8293, 0.6643, 0.6157], ["Si", 0.8322, 0.1667, 0.6142], ["C", 0.164, 0.6638, 0.6025], ["C", 0.3313, 0.997, 0.6019], ["C", 0.1649, 0.163, 0.6023], ["C", 0.3326, 0.4994, 0.6015], ["C", 0.4997, 0.8345, 0.6019], ["C", 0.4937, 0.3303, 0.602], ["C", 0.6644, 0.6655, 0.6011], ["C", 0.8322, 0.9992, 0.6014], ["C", 0.6644, 0.1677, 0.601], ["C", 0.8318, 0.5006, 0.6013], ["C", 0.998, 0.8331, 0.6038], ["C", 0.9996, 0.3317, 0.6009], ["Si", 0.1663, 0.6661, 0.5597], ["Si", 0.3329, 0.9994, 0.5595], ["Si", 0.1662, 0.1653, 0.5596], ["Si", 0.3332, 0.4998, 0.5592], ["Si", 0.4998, 0.8337, 0.5593], ["Si", 0.4979, 0.3324, 0.5593], ["Si", 0.6661, 0.6663, 0.559], ["Si", 0.8336, 0.9998, 0.559], ["Si", 0.666, 0.1667, 0.5587], ["Si", 0.8333, 0.5005, 0.559], ["Si", 0.9998, 0.8336, 0.5599], ["Si", 0.0002, 0.3332, 0.559], ["C", 0.1667, 0.5, 0.545], ["C", 0.3333, 0.8333, 0.545], ["C", 0.1667, 1.0, 0.545], ["C", 0.3333, 0.3333, 0.545], ["C", 0.5, 0.6667, 0.545], ["C", 0.5, 0.1667, 0.545], ["C", 0.6667, 0.5, 0.545], ["C", 0.8333, 0.8333, 0.545], ["C", 0.6667, 1.0, 0.545], ["C", 0.8333, 0.3333, 0.545], ["C", 0.0, 0.6667, 0.545], ["C", 0.0, 0.1667, 0.545], ["Si", 0.1667, 0.5, 0.5025], ["Si", 0.3333, 0.8333, 0.5025], ["Si", 0.1667, 1.0, 0.5025], ["Si", 0.3333, 0.3333, 0.5025], ["Si", 0.5, 0.6667, 0.5025], ["Si", 0.5, 0.1667, 0.5025], ["Si", 0.6667, 0.5, 0.5025], ["Si", 0.8333, 0.8333, 0.5025], ["Si", 0.6667, 1.0, 0.5025], ["Si", 0.8333, 0.3333, 0.5025], ["Si", 0.0, 0.6667, 0.5025], ["Si", 0.0, 0.1667, 0.5025], ["C", 0.1667, 0.6667, 0.4883], ["C", 0.3333, 0.0, 0.4883], ["C", 0.1667, 0.1667, 0.4883], ["C", 0.3333, 0.5, 0.4883], ["C", 0.5, 0.8333, 0.4883], ["C", 0.5, 0.3333, 0.4883], ["C", 0.6667, 0.6667, 0.4883], ["C", 0.8333, 0.0, 0.4883], ["C", 0.6667, 0.1667, 0.4883], ["C", 0.8333, 0.5, 0.4883], ["C", 0.0, 0.8333, 0.4883], ["C", 0.0, 0.3333, 0.4883], ["Si", 0.1667, 0.6667, 0.4459], ["Si", 0.3333, 0.0, 0.4459], ["Si", 0.1667, 0.1667, 0.4459], ["Si", 0.3333, 0.5, 0.4459], ["Si", 0.5, 0.8333, 0.4459], ["Si", 0.5, 0.3333, 0.4459], ["Si", 0.6667, 0.6667, 0.4459], ["Si", 0.8333, 0.0, 0.4459], ["Si", 0.6667, 0.1667, 0.4459], ["Si", 0.8333, 0.5, 0.4459], ["Si", 0.0, 0.8333, 0.4459], ["Si", 0.0, 0.3333, 0.4459], ["C", 1.0, 0.5, 0.4319], ["C", 0.1667, 0.8333, 0.4319], ["C", 0.0, 0.0, 0.4319], ["C", 0.1667, 0.3333, 0.4319], ["C", 0.3333, 0.6667, 0.4319], ["C", 0.3333, 0.1667, 0.4319], ["C", 0.5, 0.5, 0.4319], ["C", 0.6667, 0.8333, 0.4319], ["C", 0.5, 1.0, 0.4319], ["C", 0.6667, 0.3333, 0.4319], ["C", 0.8333, 0.6667, 0.4319], ["C", 0.8333, 0.1667, 0.4319], ["Si", 1.0, 0.5, 0.3894], ["Si", 0.1667, 0.8333, 0.3894], ["Si", 0.0, 0.0, 0.3894], ["Si", 0.1667, 0.3333, 0.3894], ["Si", 0.3333, 0.6667, 0.3894], ["Si", 0.3333, 0.1667, 0.3894], ["Si", 0.5, 0.5, 0.3894], ["Si", 0.6667, 0.8333, 0.3894], ["Si", 0.5, 1.0, 0.3894], ["Si", 0.6667, 0.3333, 0.3894], ["Si", 0.8333, 0.6667, 0.3894], ["Si", 0.8333, 0.1667, 0.3894], ["C", 0.1667, 0.6667, 0.3752], ["C", 0.3333, 0.0, 0.3752], ["C", 0.1667, 0.1667, 0.3752], ["C", 0.3333, 0.5, 0.3752], ["C", 0.5, 0.8333, 0.3752], ["C", 0.5, 0.3333, 0.3752], ["C", 0.6667, 0.6667, 0.3752], ["C", 0.8333, 0.0, 0.3752], ["C", 0.6667, 0.1667, 0.3752], ["C", 0.8333, 0.5, 0.3752], ["C", 0.0, 0.8333, 0.3752], ["C", 0.0, 0.3333, 0.3752], ["H", 0.1667, 0.6667, 0.3512], ["H", 0.3333, 0.0, 0.3512], ["H", 0.1667, 0.1667, 0.3512], ["H", 0.3333, 0.5, 0.3512], ["H", 0.5, 0.8333, 0.3512], ["H", 0.5, 0.3333, 0.3512], ["H", 0.6667, 0.6667, 0.3512], ["H", 0.8333, 0.0, 0.3512], ["H", 0.6667, 0.1667, 0.3512], ["H", 0.8333, 0.5, 0.3512], ["H", 0.0, 0.8333, 0.3512], ["H", 0.0, 0.3333, 0.3512], ["Si", 0.0018, 0.5014, 0.9993], ["Si", 0.1667, 0.8332, 1.0], ["Si", 0.0005, 0.0065, 0.9993], ["Si", 0.1717, 0.3335, 0.9994], ["Si", 0.339, 0.6684, 0.9995], ["Si", 0.3369, 0.1669, 1.0], ["Si", 0.5029, 0.4992, 0.0014], ["Si", 0.6748, 0.8369, 0.9976], ["Si", 0.4998, 0.9973, 0.0006], ["Si", 0.6659, 0.3307, 0.0011], ["Si", 0.8342, 0.6672, 0.9998], ["Si", 0.8325, 0.1678, 0.001], ["C", 0.1705, 0.667, 0.0138], ["C", 0.3338, 0.9998, 0.0139], ["C", 0.1698, 0.1672, 0.0139], ["C", 0.3354, 0.5002, 0.014], ["C", 0.5054, 0.8332, 0.0133], ["C", 0.5012, 0.3328, 0.0147], ["C", 0.6688, 0.6686, 0.0133], ["C", 0.8344, 0.002, 0.014], ["C", 0.6671, 0.1664, 0.0151], ["C", 0.8335, 0.4998, 0.0139], ["C", 0.9994, 0.8366, 0.0134], ["C", 0.0033, 0.334, 0.0126], ["Si", 0.1676, 0.6667, 0.0562], ["Si", 0.3331, 0.9998, 0.0564], ["Si", 0.1671, 0.1664, 0.0564], ["Si", 0.3332, 0.4999, 0.0565], ["Si", 0.5014, 0.8331, 0.0561], ["Si", 0.5, 0.3329, 0.0569], ["Si", 0.6672, 0.6676, 0.0563], ["Si", 0.8329, 0.9997, 0.0564], ["Si", 0.6667, 0.1665, 0.0569], ["Si", 0.8332, 0.5, 0.0564], ["Si", 0.9997, 0.8342, 0.0561], ["Si", 0.0009, 0.3337, 0.056], ["C", 0.1667, 0.5, 0.0706], ["C", 0.3333, 0.8333, 0.0706], ["C", 0.1667, 1.0, 0.0706], ["C", 0.3333, 0.3333, 0.0706], ["C", 0.5, 0.6667, 0.0706], ["C", 0.5, 0.1667, 0.0706], ["C", 0.6667, 0.5, 0.0706], ["C", 0.8333, 0.8333, 0.0706], ["C", 0.6667, 1.0, 0.0706], ["C", 0.8333, 0.3333, 0.0706], ["C", 0.0, 0.6667, 0.0706], ["C", 0.0, 0.1667, 0.0706], ["Si", 0.1667, 0.5, 0.1131], ["Si", 0.3333, 0.8333, 0.1131], ["Si", 0.1667, 1.0, 0.1131], ["Si", 0.3333, 0.3333, 0.1131], ["Si", 0.5, 0.6667, 0.1131], ["Si", 0.5, 0.1667, 0.1131], ["Si", 0.6667, 0.5, 0.1131], ["Si", 0.8333, 0.8333, 0.1131], ["Si", 0.6667, 1.0, 0.1131], ["Si", 0.8333, 0.3333, 0.1131], ["Si", 0.0, 0.6667, 0.1131], ["Si", 0.0, 0.1667, 0.1131], ["C", 0.1667, 0.6667, 0.1273], ["C", 0.3333, 0.0, 0.1273], ["C", 0.1667, 0.1667, 0.1273], ["C", 0.3333, 0.5, 0.1273], ["C", 0.5, 0.8333, 0.1273], ["C", 0.5, 0.3333, 0.1273], ["C", 0.6667, 0.6667, 0.1273], ["C", 0.8333, 0.0, 0.1273], ["C", 0.6667, 0.1667, 0.1273], ["C", 0.8333, 0.5, 0.1273], ["C", 0.0, 0.8333, 0.1273], ["C", 0.0, 0.3333, 0.1273], ["Si", 0.1667, 0.6667, 0.1697], ["Si", 0.3333, 0.0, 0.1697], ["Si", 0.1667, 0.1667, 0.1697], ["Si", 0.3333, 0.5, 0.1697], ["Si", 0.5, 0.8333, 0.1697], ["Si", 0.5, 0.3333, 0.1697], ["Si", 0.6667, 0.6667, 0.1697], ["Si", 0.8333, 0.0, 0.1697], ["Si", 0.6667, 0.1667, 0.1697], ["Si", 0.8333, 0.5, 0.1697], ["Si", 0.0, 0.8333, 0.1697], ["Si", 0.0, 0.3333, 0.1697], ["C", 1.0, 0.5, 0.1837], ["C", 0.1667, 0.8333, 0.1837], ["C", 0.0, 0.0, 0.1837], ["C", 0.1667, 0.3333, 0.1837], ["C", 0.3333, 0.6667, 0.1837], ["C", 0.3333, 0.1667, 0.1837], ["C", 0.5, 0.5, 0.1837], ["C", 0.6667, 0.8333, 0.1837], ["C", 0.5, 1.0, 0.1837], ["C", 0.6667, 0.3333, 0.1837], ["C", 0.8333, 0.6667, 0.1837], ["C", 0.8333, 0.1667, 0.1837], ["Si", 1.0, 0.5, 0.2262], ["Si", 0.1667, 0.8333, 0.2262], ["Si", 0.0, 0.0, 0.2262], ["Si", 0.1667, 0.3333, 0.2262], ["Si", 0.3333, 0.6667, 0.2262], ["Si", 0.3333, 0.1667, 0.2262], ["Si", 0.5, 0.5, 0.2262], ["Si", 0.6667, 0.8333, 0.2262], ["Si", 0.5, 1.0, 0.2262], ["Si", 0.6667, 0.3333, 0.2262], ["Si", 0.8333, 0.6667, 0.2262], ["Si", 0.8333, 0.1667, 0.2262], ["C", 0.1667, 0.6667, 0.2404], ["C", 0.3333, 0.0, 0.2404], ["C", 0.1667, 0.1667, 0.2404], ["C", 0.3333, 0.5, 0.2404], ["C", 0.5, 0.8333, 0.2404], ["C", 0.5, 0.3333, 0.2404], ["C", 0.6667, 0.6667, 0.2404], ["C", 0.8333, 0.0, 0.2404], ["C", 0.6667, 0.1667, 0.2404], ["C", 0.8333, 0.5, 0.2404], ["C", 0.0, 0.8333, 0.2404], ["C", 0.0, 0.3333, 0.2404], ["H", 0.1667, 0.6667, 0.2644], ["H", 0.3333, 0.0, 0.2644], ["H", 0.1667, 0.1667, 0.2644], ["H", 0.3333, 0.5, 0.2644], ["H", 0.5, 0.8333, 0.2644], ["H", 0.5, 0.3333, 0.2644], ["H", 0.6667, 0.6667, 0.2644], ["H", 0.8333, 0.0, 0.2644], ["H", 0.6667, 0.1667, 0.2644], ["H", 0.8333, 0.5, 0.2644], ["H", 0.0, 0.8333, 0.2644], ["H", 0.0, 0.3333, 0.2644], ["O", 0.3495, 0.3334, 0.9188], ["Al", 0.0046, 0.6654, 0.9474], ["Ga", 0.4473, 0.9566, 0.7386], ["Ga", 0.6492, 0.4854, 0.6767], ["Al", 0.3494, 0.4853, 0.9416], ["O", 0.3378, 0.9416, 0.7727], ["O", 0.7533, 0.2691, 0.6985], ["O", 0.7628, 0.7958, 0.7541], ["O", 0.7634, 0.1033, 0.7986], ["O", 0.9786, 0.4802, 0.6517], ["O", 0.5539, 0.4857, 0.8631], ["O", 0.504, 0.8229, 0.7562], ["O", 0.3838, 0.6049, 0.7109], ["Al", 0.0775, 0.0907, 0.8772], ["Al", 0.7641, 0.2159, 0.7681], ["O", 0.9475, 0.8276, 0.7087], ["Al", 0.6666, 0.3254, 0.7256], ["O", 0.3826, 0.0086, 0.8654], ["Al", 0.3783, 0.3849, 0.88], ["Ga", 0.484, 0.6555, 0.6738], ["O", 0.2243, 0.0525, 0.8148], ["Al", 0.4006, 0.7208, 0.9232], ["O", 0.6166, 0.1291, 0.7432], ["O", 0.3593, 0.6598, 0.9628], ["O", 0.3211, 0.1376, 0.6547], ["O", 0.7271, 0.3662, 0.7641], ["O", 0.9696, 0.1157, 0.8483], ["Al", 0.1802, 0.1584, 0.9421], ["O", 0.0379, 0.9125, 0.8633], ["O", 0.3768, 0.0669, 0.7112], ["Al", 0.2481, 0.6519, 0.7197], ["Al", 0.1498, 0.5025, 0.8822], ["Al", 0.3621, 0.133, 0.8431], ["O", 0.6833, 0.0464, 0.9177], ["O", 0.507, 0.5049, 0.6532], ["Ga", 0.4299, 0.722, 0.7926], ["O", 0.6695, 0.8273, 0.6523], ["O", 0.9584, 0.4813, 0.8048], ["O", 0.9477, 0.3175, 0.7566], ["Al", 0.3285, 0.8239, 0.8587], ["Al", 0.0761, 0.185, 0.6759], ["O", 0.0028, 0.0448, 0.9624], ["Al", 0.8398, 0.5228, 0.7839], ["O", 0.8352, 0.6655, 0.9622], ["O", 0.2105, 0.3926, 0.7546], ["O", 0.6436, 0.3037, 0.9641], ["Al", 0.5425, 0.0413, 0.8909], ["Ga", 0.8237, 0.817, 0.6755], ["Al", 0.6425, 0.1452, 0.9453], ["O", 0.6491, 0.6941, 0.6987], ["O", 0.8165, 0.1647, 0.6505], ["O", 0.0317, 0.7028, 0.9103], ["O", 0.1968, 0.3323, 0.962], ["Ga", 0.1412, 0.7717, 0.7744], ["O", 0.9539, 0.1271, 0.9052], ["O", 0.5041, 0.9976, 0.9645], ["O", 0.1741, 0.8329, 0.6538], ["Ga", 0.567, 0.7044, 0.7358], ["Ga", 0.3257, 0.9641, 0.6759], ["O", 0.2635, 0.4442, 0.8642], ["O", 0.8476, 0.5715, 0.8581], ["Al", 0.5161, 0.3153, 0.9361], ["O", 0.8127, 0.6589, 0.6534], ["O", 0.4247, 0.8534, 0.8245], ["O", 0.1488, 0.8195, 0.9642], ["O", 0.1917, 0.6377, 0.7592], ["Ga", 0.9456, 0.1047, 0.8027], ["O", 0.0627, 0.5832, 0.7073], ["Al", 0.7274, 0.5689, 0.884], ["Ga", 0.8751, 0.1855, 0.8725], ["Al", 0.5633, 0.4301, 0.8251], ["Al", 0.243, 0.4095, 0.8255], ["O", 0.2636, 0.5618, 0.8062], ["O", 0.3884, 0.3949, 0.8107], ["O", 0.6566, 0.3332, 0.651], ["O", 0.9103, 0.9077, 0.8068], ["O", 0.6108, 0.7886, 0.8146], ["O", 0.5278, 0.3573, 0.7084], ["Al", 0.9485, 0.9126, 0.7453], ["Ga", 0.9504, 0.4017, 0.6883], ["O", 0.1576, 0.1725, 0.7097], ["Ga", 0.6258, 0.9697, 0.8253], ["O", 0.0725, 0.7503, 0.8152], ["O", 0.7829, 0.5125, 0.7071], ["O", 0.9459, 0.6567, 0.7574], ["O", 0.3475, 0.6697, 0.6522], ["Al", 0.9469, 0.6577, 0.7173], ["O", 0.9803, 0.0072, 0.6558], ["O", 0.1067, 0.9296, 0.7613], ["O", 0.6486, 0.4831, 0.9186], ["O", 0.3422, 0.8312, 0.7069], ["O", 0.5077, 0.495, 0.9642], ["O", 0.3395, 0.1787, 0.9624], ["O", 0.5272, 0.2547, 0.8278], ["O", 0.0025, 0.2683, 0.6998], ["Al", 0.0562, 0.2479, 0.7368], ["O", 0.9724, 0.3855, 0.8703], ["O", 0.9946, 0.5114, 0.9632], ["O", 0.5102, 0.0233, 0.6535], ["O", 0.5055, 0.5807, 0.7682], ["O", 0.6775, 0.0778, 0.8607], ["O", 0.1695, 0.6522, 0.8603], ["O", 0.2422, 0.5444, 0.916], ["Al", 0.9945, 0.574, 0.8409], ["O", 0.1685, 0.3234, 0.6511], ["Al", 0.3657, 0.4017, 0.7703], ["Al", 0.9998, 0.8378, 0.8999], ["Al", 0.6781, 0.6583, 0.9368], ["Ga", 0.7304, 0.7442, 0.7937], ["O", 0.2716, 0.2066, 0.8652], ["Al", 0.8301, 0.0347, 0.9378], ["Ga", 0.3417, 0.2137, 0.7142], ["O", 0.5432, 0.18, 0.9152], ["O", 0.8126, 0.1594, 0.9639], ["O", 0.9716, 0.083, 0.7576], ["O", 0.1187, 0.0257, 0.9127], ["O", 0.7107, 0.8445, 0.9599], ["O", 0.7166, 0.5647, 0.8036], ["Al", 0.1004, 0.4534, 0.7801], ["Al", 0.2735, 0.0647, 0.776], ["O", 0.084, 0.2997, 0.8059], ["Al", 0.675, 0.1831, 0.6651], ["Al", 0.0516, 0.8979, 0.8248], ["O", 0.3539, 0.2357, 0.7586], ["O", 0.5098, 0.6396, 0.9207], ["O", 0.8027, 0.747, 0.904], ["O", 0.424, 0.8401, 0.8942]]}, "definitions": "The barrier for holes is the channel's valence edge less the insulator's, and that for electrons is the insulator's conduction edge less the channel's. By our own rule, the glass's valence edge passes over one filled level for every 20 anions, which in oxides usually puts it 0.2 to 0.7 eV under the highest, and with nitrogen can put it further. Its conduction edge passes over up to as many empty levels that are spread over fewer than ten atoms.", "run_times": ["r²SCAN and HSE06 on the channel's crystal (8 atoms): 8 s on 16 vCPUs (Intel Xeon).", "melt, quench and vibrations of the glass with PET-MAD, 6 runs (125 atoms): 1,809 to 3,033 s each on 4 vCPUs (AMD EPYC, Intel Xeon).", "r²SCAN relaxation of the glass in the DFT code, 6 runs (125 atoms): 130 to 569 s each on 16 vCPUs (AMD EPYC).", "levels of the glass in the DFT code, once with HSE06 and twice with dielectric-dependent PBE0, 6 runs (125 atoms): 205 to 572 s each on 16 vCPUs (AMD EPYC, Intel Xeon).", "melt and quench of the insulator on the channel with PET-MAD, 10 runs (295 atoms): 1,167 to 4,394 s each on 16 vCPUs (AMD EPYC).", "r²SCAN relaxation of the stack in the DFT code, 10 runs (391 atoms): 156 to 462 s each on 16 vCPUs (AMD EPYC, Intel Xeon)."]}